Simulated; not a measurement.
{"formula": "Al2O3", "space_group": "R-3c", "property": "point defect", "of": {"defect": "Zn on Al's site"}, "method": {"name": "r²SCAN supercell at one k-point, searched from several starting structures in PBEsol, corrected for its size, and set against HSE06's band edges, with the energies of the states that are stable or nearly so from a larger supercell of 190 atoms", "program": "VASP 6.6.1, with our DFT code for the band edges and the permittivity, and pydefect 0.10.1 for the correction", "known_error": "Twenty-four acceptors' levels were 0.26 eV from measured ones on average, and mostly too deep, and localised holes were up to 0.8 eV too deep; formation energies were 0.5 eV off for Schottky and Frenkel pairs, nearly all in halides, and a like calculation of neutral oxygen vacancies was 0.8 eV off; those tests had no larger supercell, with which 21 acceptors' error fell from 0.22 to 0.16 eV."}, "notes": ["Charges from +1 to −1 were calculated, in a supercell of 80 atoms whose images lie 9.5 Å apart. There, at one mean-value k-point, away from Γ, VASP relaxed 15 defect structures with PBEsol, and then, with r²SCAN, the best at each charge that the defect held. A relaxation stops, often at its first step in the second functional, once it is predicted to gain under 4 meV more in the first or 8 meV in the second, and that gain is counted. One that runs out of steps may have up to 50 meV left. The size correction (after Kumagai and Oba) uses a static permittivity of 9.3 to 11.3 by axis.", "The remaining notes are on the crystal's structure and ground state.", "The gap in r²SCAN is typically 20 to 30% too narrow, by our tests."], "caution": "Some of these results are doubtful; see the notes after them.", "values": {"host_band_gap_eV": 8.09, "stable_charges": [0, -1], "further_charges_may_be_stable": true, "transition_levels": [{"charges": "0/-1", "above_valence_band_eV": 2.04, "below_conduction_band_eV": 6.05, "kind": "hole localised at the defect"}], "formation_energy_with_fermi_level_at_valence_band_top_eV": {"0": 2.25, "-1": 4.29}, "formation_energy_with_fermi_level_in_mid_gap_eV": 0.25, "growth_for_these_energies": {"favours_the_defect": "most", "chemical_potentials_from_elements_at_0_K_eV": {"Zn": -2.64, "Al": -6.62}, "in_equilibrium_with": ["O₂ gas at 1000 K and 1 bar", "solid ZnAl₂O₄ from the Materials Project"]}, "unpaired_electrons": {"0": 1, "-1": 0}}, "structure": {"cell": {"a": 4.759, "c": 12.995}, "sites": [["Al", "12c", 0, 0, 0.1481], ["O", "18e", 0.3064, 0, 0.25]], "relaxed_in": "r²SCAN", "starting_structure": "a measured one from the Crystallography Open Database"}, "ground_state": {"method": "r²SCAN", "program": "our DFT code", "energy_above_hull_meV_per_atom": 0, "magnetic_order": "none"}, "notes_on_the_results": {"notes": ["Aligned by the mean electrostatic potential, HSE06's valence-band top lies 0.89 eV below r²SCAN's, and its conduction-band bottom 0.05 eV above r²SCAN's, whose gap is 7.16 eV with the supercell's settings. Unless it is said below, a deep level stays put while those edges move, so its depth changes by that edge's shift.", "With r²SCAN, VASP also relaxed the states that are stable or nearly so in a larger supercell, of 190 atoms whose images lie 12.7 Å apart, and corrected them likewise. That changed their energies by +0.01 eV at 0 with the hole trapped and −0.05 eV at −1. The results include those changes, while the structures, the relaxation that follows a capture and any other state's energy are the first cell's. Counting from the valence-band top, the first cell alone gave (0/−1) at 2.10 eV.", "At the level (0/−1) the hole is localised on a single Zn (one with 6 O neighbours). Its energy is taken from the orbital that it empties, in the distorted cell with that orbital filled, since r²SCAN would spread it out, and moves with the valence-band top from r²SCAN to HSE06. It isn't known whether the defect can turn positive, since no starting structure put a second hole into the first one's distortion.", "At a charge of −1, it has 6 O at 1.93 to 2.18 Å, where Al had 6 O at 1.86 to 1.97 Å. At a charge of 0 the defect has the localised hole. 39% of its orbital is on one Zn, with 52% in all on four O nearby. The Zn's 6 bonds to O, of 1.93 to 2.18 Å, change by between −0.15 and +0.02 Å.", "The following capture's numbers are only for information, and aren't settled, since the carrier is loosely trapped, and in GaN such a one's emission came out 0.8 eV too low. At a charge of 0 the defect can capture an electron from the conduction-band bottom, which frees 6.05 eV. The atoms then move, by 1.3 amu^½ Å in mass-weighted distance, and give 1.00 eV to phonons, so the emission peaks at 5.05 eV. Of that relaxation, 0.47 eV is the correction for the cell's size, mostly for the ions' polarisation beyond it. The motion and its forces are only those within the cell. By the forces that set off that motion, the phonons' mean energy is 84 meV, and so the Huang–Rhys factor is 12. That makes the band 0.69 eV wide at half its height in the cold, and 0.71 eV at 300 K. The two states' parabolas cross 6.3 eV up, which is the classical barrier to capture without light. Any error in HSE06's gap passes into these energies.", "At a charge of +1, r²SCAN's own state would be stable. It is left out, since this method can't put a further hole's energy on the same footing as the trapped first one's, so the defect may well turn positive.", "These further numbers aren't settled. A state at a charge of +1 isn't counted, since this method can't put a further, loosely held hole on the same footing as the trapped first one. If it is counted, then by r²SCAN's own states, at +1, 0 and −1, without the trapped one, (+1/0) lies 1.04 eV above the valence-band top.", "By this method a hole also traps itself in the perfect crystal, by 0.81 eV, so no more than the rest of its depth binds it to the defect.", "O₂ is taken as no richer than at 1000 K and 1 bar, and all else is at 0 K. With the Fermi level less than 3.80 eV below the conduction-band bottom its energy is below zero, so it would form until it had pushed the Fermi level back.", "In GaN, two holes that spread as far over their neighbours as this one still came out about 0.2 eV too deep in the larger supercell. No charge more negative than −1 was calculated, so any level at which this Zn takes electrons into its own s shell is missing. Only the nearest neighbours are listed, so longer bonds may be left out. HSE06 often makes so wide a gap too narrow, by a few tenths of an eV or, in the widest, by over 2 eV, so levels may lie further from one edge or both than is given, and one just inside the true gap may be missed. The edges' error also passes into the formation energies of charged states, and of those with a shallow or localised carrier.", "The functionals r²SCAN and HSE06 agree that this defect can turn negative (an acceptor level), but not on whether it can also turn positive (a donor level): in r²SCAN it is stable at a charge of 0 and −1; in HSE06 at +1, 0 and −1. A level counts here however deep it is, and needn't dope the crystal. In r²SCAN a state at a disputed charge isn't counted, so that difference may not be real. Further charges may be stable in each. The one level that can be compared is (0/−1): r²SCAN and HSE06 put it 25% and 13% of the way up their gaps, and differ by 12% of the gap. These results aren't independent: the hybrid starts from r²SCAN's structures and spins and tries no other charge, and r²SCAN takes HSE06's band edges. The defect wasn't calculated in DD-RSH-CAM.", "Across a series of dopants on Al's site in this crystal, r²SCAN, HSE06 and DD-RSH-CAM agree on the trend of the levels that all three give as values. Among 5 dopants, 13 pairs of those levels have the same charges and lie at least 5% of the gap apart in some functional, and all three put 13 of these pairs in the same order. That leaves out any level that one of them doesn't settle, on which they may agree less. On whether a dopant can turn positive, negative, both or neither anywhere in the gap, they agree for 6 of the 6 whose stable charges all three give."]}, "run_times": {"this_property": ["Our DFT code, r²SCAN single point (10 atoms, 100 k-points): 6 s on 4 vCPUs (Intel Xeon).", "Our DFT code, HSE06 single point with band energies (10 atoms, 4×4×4 k-mesh, bands at 1 k-point): 9 s on 16 vCPUs (AMD EPYC).", "Our DFT code, r²SCAN single point with band energies (10 atoms, 6×6×6 k-mesh, bands at 4 k-points): 5 s on 4 vCPUs (Intel Xeon).", "Our DFT code, r²SCAN DFPT Γ-point phonons, permittivity and Born charges with their ground state (10 atoms, 100 k-points, further k-points of its own for the field's response): 9 s on 16 vCPUs (AMD EPYC).", "pydefect, finite-size charge corrections, 24 runs: 2 s each on 4 vCPUs, summing to 48 s.", "Its runs, timed or not, include those on the perfect crystal, and any on an element, but not those behind its hull of competing phases."]}}